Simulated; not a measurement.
{"formula": "NaAl11O17", "space_group": "P6_3/mmc", "property": "the elastic constants, and the bulk, shear and Young's moduli, in a hybrid", "method": {"name": "small strains in a hybrid, starting from the crystal as relaxed in PBE0", "program": "dft", "run_in": "PBE0", "as_run": ["The DFT code strained the relaxed crystal in PBE0. Its stresses are corrected for a coarse k-mesh by runs of r²SCAN."], "in_general": "The crystal is strained slightly along each independent direction, in the hybrid that relaxed it and its own magnetic order. Each cell's atoms are relaxed on a coarse k-mesh, and r²SCAN's change of stress on a fine one corrects for that, except in a magnetic or correlated insulator, or where a strain nearly closes r²SCAN's gap. The moduli are Hill's means at 0 K. The DFT code relaxes the crystal and each strained cell's atoms, and gives the stresses. Our own scripts combine them and fit the constants.", "caveats": ["Real β-alumina has extra Na and O, disordered in its conducting planes. This is the ideal NaAl₁₁O₁₇."]}, "notes": ["The DFT code strained the relaxed crystal in PBE0. Its stresses are corrected for a coarse k-mesh by runs of r²SCAN."], "values": {"bulk_modulus_in_GPa": 166, "shear_modulus_in_GPa": 75, "Young's_modulus_in_GPa": 196}, "structure": {"cell": {"a": 5.59, "c": 22.567}, "sites": [["Na", "2c", "1/3", "2/3", 0.25], ["Al", "2a", 0, 0, 0], ["Al", "4f", "1/3", "2/3", 0.5248], ["Al", "4f", "1/3", "2/3", 0.6755], ["Al", "12k", 0.1675, 0.335, 0.1066], ["O", "2d", "1/3", "2/3", 0.75], ["O", "4e", 0, 0, 0.1411], ["O", "4f", "1/3", "2/3", 0.0553], ["O", "12k", 0.1572, 0.3144, 0.5497], ["O", "12k", 0.4968, 0.9936, 0.1458]], "relaxed_in": "PBE0", "starting_structure": "a calculated one from the Materials Project"}, "notes_on_the_results": {"notes": ["Elastic constants in GPa (atoms relaxed under strains of about 1%, x along a and y in the plane of a and b): C₁₁ = 346, C₁₂ = 136, C₁₃ = 70.2, C₃₃ = 276, C₄₄ = 41.6.", "A polycrystal, by Hill's mean: bulk modulus 166 GPa, shear modulus 75.1 GPa, Young's modulus 196 GPa, Poisson's ratio 0.30.", "Held at the hybrid's lattice and not its own, and with its atoms relaxed, r²SCAN gives a bulk modulus of 167 GPa and a shear modulus of 74.6 GPa."]}, "run_times": {"this_calculation": ["r²SCAN relaxation in a fixed cell for the elastic constants, 5 runs (58 atoms, 54 k-points): from 33 s (4 steps) to 72 s (8 steps) on 16 vCPUs, summing to 4.0 min.", "PBE0 relaxation in a fixed cell for the elastic constants, 4 runs (58 atoms, 4 k-points): from 20 s (4 steps) to 73 s (6 steps) on 16 vCPUs, summing to 3.0 min.", "r²SCAN single point for the elastic constants, 4 runs (58 atoms, 4 k-points): 20 to 23 s each on 4 vCPUs (Intel Xeon), summing to 86 s.", "r²SCAN single point for the elastic constants, 4 runs (58 atoms, 54 k-points): 8 to 12 s each on 16 vCPUs (AMD EPYC), summing to 41 s.", "Together these used 2.2 vCPU-hours."]}}